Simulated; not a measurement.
{"formula": "Rb2KCeBr6", "space_group": "P2_1/c", "property": "electric field gradients and quadrupole couplings", "method": {"name": "r²SCAN+U (U = 1 eV on Ce)", "program": "dft", "known_error": "In our tests on 74 crystals, none a known magnet or with a U, 83 quadrupole couplings lay typically 10% from the measured ones, but small ones can be far off, and in four salts with nearly degenerate d orbitals Fe's Mössbauer splittings were mostly 1.6 to 3 times too large."}, "notes": ["The gradients are for atoms at rest. Vzz is the tensor's principal value of largest size. A coupling is the size of eQVzz/h, for the isotope's tabulated quadrupole moment Q (Stone, IAEA, INDC(NDS)-0833, 2021). A site's number counts its element's sites in the structure's order.", "Spin–orbit coupling is left out, which can move the gradients at and beside Ce. In our tests it moved some heavy elements' by next to nothing, and Bi's in Bi₂Se₃ by over half.", "The gradients are those of the magnetic state, whose order, uneven filling of the orbitals or slight distortion can give a site a gradient or an asymmetry that the structure's symmetry forbids. Where it makes a site's atoms differ, the largest is given. An NQR line leaves out the hyperfine field of that order, which would split it.", "The remaining notes are on the crystal's structure and ground state.", "In our tests on UO₂, CeO₂ and CeF₃, the gap in r²SCAN+U was about 1 to 3 eV too narrow (against the measured gaps in Chen and Kaltsoyannis, J. Phys. Chem. C 126, 11426, 2022; Lukens et al., Chemical Science, 2023; and Itoh et al., Journal of Luminescence, 2009).", "r²SCAN+U can choose the wrong magnetic order, or give one to a crystal that really has none."], "caution": "Some of these results are doubtful; see the notes after them.", "values": {"sites": {"Rb": {"Vzz_1e21_V_per_m2": -1.62, "asymmetry": 0.86, "isotope": "87Rb", "quadrupole_coupling_size_MHz": 5.22, "highest_NQR_line_MHz": 2.91}, "K": {"Vzz_1e21_V_per_m2": 0.37, "asymmetry": 0.72, "isotope": "39K", "quadrupole_coupling_size_MHz": 0.544, "highest_NQR_line_MHz": 0.294}, "Ce": {"Vzz_1e21_V_per_m2": null}, "Br1": {"Vzz_1e21_V_per_m2": 5.44, "asymmetry": 0.35, "Vzz_axis": "towards a neighbouring Ce", "isotope": "79Br", "quadrupole_coupling_size_MHz": 40.6, "highest_NQR_line_MHz": 20.7}, "Br2": {"Vzz_1e21_V_per_m2": 6.86, "asymmetry": 0.43, "Vzz_axis": "towards a neighbouring Ce", "isotope": "79Br", "quadrupole_coupling_size_MHz": 51.2, "highest_NQR_line_MHz": 26.4}, "Br3": {"Vzz_1e21_V_per_m2": 5.84, "asymmetry": 0.53, "Vzz_axis": "towards a neighbouring Ce", "isotope": "79Br", "quadrupole_coupling_size_MHz": 43.6, "highest_NQR_line_MHz": 22.8}}}, "structure": {"cell": {"a": 7.984, "b": 8.6, "c": 13.887, "beta": 123.78}, "sites": [["Rb", "4e", 0.2157, 0.0808, 0.7468], ["K", "2a", 0, 0, 0], ["Ce", "2d", 0.5, 0, 0.5], ["Br", "4e", 0.1482, 0.1811, 0.4456], ["Br", "4e", 0.2614, 0.7137, 0.4346], ["Br", "4e", 0.3833, 0.0437, 0.2622]], "relaxed_in": "r²SCAN+U (U = 1 eV on Ce)", "starting_structure": "a calculated one from the Alexandria database"}, "ground_state": {"method": "r²SCAN+U", "program": "dft", "energy_above_hull_meV_per_atom": 16, "magnetic_order": "ferromagnetic", "kind_of_order_is_decided_in_this_method": false}, "notes_on_the_results": {"notes": ["In 10²¹ V/m², Vzz comes out as −1.18 (asymmetry 0.73) at Ce. That isn't given as a value, since the f shell may be partly filled, and this calculation can't be relied on for which of its orbitals are filled.", "By Löwdin's projections, Br1's p orbital along the axis of Vzz holds 1.80 electrons, and the two across it 1.90 each on average; Br2's p orbital along the axis of Vzz holds 1.80 electrons, and the two across it 1.90 each on average; Br3's p orbital along the axis of Vzz holds 1.80 electrons, and the two across it 1.90 each on average. These counts move charge from anions to cations, so they compare only between sites with like neighbours, and to about 0.03 electron. In our tests an imbalance of under 0.2 electron followed the gradient poorly.", "Where the asymmetry is near 1, Vzz's sign and axis say little.", "The remaining notes are on the crystal's structure and ground state.", "The magnetic order is undecided, since the lowest states are too close to rank with confidence. The spins lie 8.0 Å or more apart and hardly couple, so they would be paramagnetic at all but the lowest temperatures.", "The electrons with a U may settle in several states, and this is the lowest that a search found in this cell."]}, "run_times": {"this_property": ["r²SCAN+U single point with electric field gradients (20 atoms, 60 k-points, spin-polarised): 53 s on 16 vCPUs (Intel Xeon).", "r²SCAN+U single point (20 atoms, 60 k-points, spin-polarised): 29 s on 16 vCPUs (AMD EPYC).", "Together these used 22 vCPU-minutes."]}}